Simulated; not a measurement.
{"material": "Co(0001) on Ca-ended CaZrO₃(010) (orthorhombic perovskite structure)", "family": "metal films on oxides and halides", "design": {"metal": "Co(0001)", "substrate": "CaZrO3(010):Ca"}, "interface": "Co(0001) on Ca-ended CaZrO₃(010) (orthorhombic perovskite structure)", "metal_structure": "hcp", "model": "A clean film on a clean face, at 0 K. It is strained to a common cell with at least six of its atoms to a layer, and never to a smaller one or a multiple of that, even where the two lattices match, so it usually meets the face at many different sites. The work of adhesion is the work to part them, or twice the metal's surface energy if that is less. The contact angle follows from it by the Young–Dupré equation.", "method": "r²SCAN+rVV10 with PAW at 450 eV, in the DFT code. The learned potential PET-MAD searched for the face's reconstruction and the film's placing, and DFT relaxed the lowest that it found, with the ceramic's lower half held and the film's outer layers rigid. There is no dipole correction. Each material's crystal and surface energy, and an insulator's band edges, were calculated once beforehand, and aren't among this design's timed runs.", "check_against_measurements": {"summary": "The work of adhesion was compared with published wetting, mostly read at second hand (Harding 1970, Ogino 1973, Li 1992, Gladkikh 2015, and others). Nearly all is of liquid drops, whose works were divided by 0.78, the median ratio of the liquids' measured tensions to the calculated surface energies. On 46 pairs, changes were 0.73 J/m² off, against 0.84 for predicting none, but changes of substrate alone were no better than predicting none, and Fe, Co and Ni on silica came out about 1 J/m² too low. So the least change is supported only for a change of metal. A single contact angle, fitted to all pairs, does better, at 0.60. Pairs that reacted in the laboratory were left out, though some are allowed here, such as Ti on MgO. The angle was not scored, and the height and the barrier are unchecked. Three pairs that were found later, on Y₂O₃ and BaTiO₃, were missed by 0.4 to 0.6 J/m², and leave those figures nearly as they are. Only 16 of the listed crystals were compared, so the rest are unchecked, as are films of Sb, Bi and compounds.", "properties": {"work of adhesion": {"bar": "missed, with an error in a change of 0.73 J/m² where at most 0.45 was allowed, and 73% of signs right where 80% were needed", "least_change_taken_as_resolved": "0.8 J/m²"}}, "failed": {"a work of adhesion's change between two substrates": "an error in a change of 0.68 J/m², against a bar of 0.45 and 0.60 for predicting no change"}}, "known_limit": "The work to part is the strained film's, while the metal's surface energy is the unstrained one. The contact angle, the cap on the work of adhesion and any interface energy therefore mix the two, and may be biased where the strain changes the film's area by over 5%, as it does in this cell. The size of that bias wasn't calculated.", "warnings": ["This face's ending names its highest atoms, or an ionic crystal's highest cation, which needn't make up its whole outer plane.", "The pair was screened for reactions by a potential with no spin, which can miss this metal's."], "work_of_adhesion_J_per_m2": 1.56, "work_to_part_J_per_m2": 1.56, "work_to_part_before_sides_relax_J_per_m2": 2.24, "work_to_part_by_PET_MAD_J_per_m2": 1.44, "given_back_as_sides_relax_J_per_m2": {"film": 0.5, "ceramic": 0.17}, "contact_angle_degrees": 113, "metal_surface_energy_J_per_m2": 2.55, "ceramic_surface_energy_mean_of_both_faces_J_per_m2": 1.48, "first_layer_above_highest_ceramic_atom_angstrom": 2.42, "first_layer_to_nearest_ceramic_atom": {"Co–Ca": {"least_angstrom": 2.88, "mean_angstrom": 3.15, "film_atoms": 20, "film_atoms_near_the_least": 12, "near_means_within_angstrom": 0.35}, "Co–O": {"least_angstrom": 1.9, "mean_angstrom": 2.98, "film_atoms": 20, "film_atoms_near_the_least": 6, "near_means_within_angstrom": 0.35}, "Co–Zr": {"least_angstrom": 3.81, "mean_angstrom": 4.77, "film_atoms": 20, "film_atoms_near_the_least": 6, "near_means_within_angstrom": 0.35}}, "in_the_top_angstrom_of_a_cell_of_the_bare_face": "2 O and 2 Ca", "area_angstrom2": 96.1, "film_principal_strains": [-0.0196, -0.0685], "angle_as_laid_between_film_shortest_in_plane_bond_and_face_shortest_repeat_degrees": 14.5, "k_mesh": [3, 2, 1], "electron_barrier_with_HSE06_edges_eV": 1.92, "ceramic_HSE06_gap_on_its_mesh_eV": 5.66, "barrier_range_over_the_middle_atoms_eV": 0.31, "barrier_definition": "The bulk's HSE06 conduction edge, lined up on the electrostatic potential at the slab's middle atoms, less the slab's r²SCAN+rVV10 Fermi level. The range is the span of those atoms' line-ups. That span is between single sites of a thin, relaxed slab, and isn't the mean's error. In 173 test designs the innermost atoms alone moved the mean by at most about 0.25 eV.", "bulk_HSE06_and_r2SCAN_edges_seconds_on_16_CPUs": 69, "crystals": ["CaZrO₃ is indexed in Pnma, with a = 5.755 Å, b = 7.991 Å, c = 5.565 Å, as DFT relaxed it. It started from the Crystallography Open Database's entry 1532747, which PET-MAD relaxed first."], "structure_relaxed_by_PET_MAD": {"cell_angstrom": [[5.565, 5.755, 0.0], [-11.13, 5.755, 0.0], [0.0, 0.0, 33.752]], "elements": ["Ca", "Ca", "Ca", "Ca", "Ca", "Ca", "O", "O", "O", "O", "O", "O", "O", "O", "O", "O", "O", "O", "Zr", "Zr", "Zr", "Zr", "Zr", "Zr", "O", "O", "O", "O", "O", "O", "Ca", "Ca", "Ca", "Ca", "Ca", "Ca", "O", "O", "O", "O", "O", "O", "O", "O", "O", "O", "O", "O", "Zr", "Zr", "Zr", "Zr", "Zr", "Zr", "O", "O", "O", "O", "O", "O", "Ca", "Ca", "Ca", "Ca", "Ca", "Ca", "O", "O", "O", "O", "O", "O", "O", "O", "O", "O", "O", "O", "Zr", "Zr", "Zr", "Zr", "Zr", "Zr", "O", "O", "O", "O", "O", "O", "Ca", "Ca", "Ca", "Ca", "Ca", "Ca", "O", "O", "O", "O", "O", "O", "O", "O", "O", "O", "O", "O", "Zr", "Zr", "Zr", "Zr", "Zr", "Zr", "O", "O", "O", "O", "O", "O", "Co", "Co", "Co", "Co", "Co", "Co", "Co", "Co", "Co", "Co", "Co", "Co", "Co", "Co", "Co", "Co", "Co", "Co", "Co", "Co", "Co", "Co", "Co", "Co", "Co", "Co", "Co", "Co", "Co", "Co", "Co", "Co", "Co", "Co", "Co", "Co", "Co", "Co", "Co", "Co", "Co", "Co", "Co", "Co", "Co", "Co", "Co", "Co", "Co", "Co", "Co", "Co", "Co", "Co", "Co", "Co", "Co", "Co", "Co", "Co", "Co", "Co", "Co", "Co", "Co", "Co", "Co", "Co", "Co", "Co", "Co", "Co", "Co", "Co", "Co", "Co", "Co", "Co", "Co", "Co"], "positions_angstrom": [[-2.699, 5.449, 19.773], [-8.264, 5.517, 19.727], [2.757, 5.382, 19.726], [-0.07, 8.323, 19.776], [-5.478, 8.308, 19.75], [-0.043, 2.692, 19.744], [-2.337, 3.092, 19.854], [-2.461, 8.889, 19.939], [-7.769, 8.597, 19.928], [-0.643, 0.433, 19.91], [-0.36, 5.884, 19.902], [-5.99, 5.991, 19.878], [1.749, 6.86, 18.242], [-3.82, 6.87, 18.277], [-9.435, 6.878, 18.278], [-4.526, 3.968, 18.264], [-4.525, 9.791, 18.256], [1.145, 4.019, 18.299], [-2.801, 2.871, 17.869], [-2.806, 8.653, 17.911], [2.82, 2.825, 17.928], [-5.527, 5.744, 17.891], [-5.599, 11.551, 17.956], [0.04, 5.746, 17.875], [-1.713, 4.656, 17.504], [-7.288, 4.653, 17.51], [3.84, 4.633, 17.547], [-1.067, 1.79, 17.406], [-1.047, 7.537, 17.573], [-6.599, 7.497, 17.435], [2.852, 6.043, 15.896], [-2.725, 6.05, 15.879], [-8.325, 6.03, 15.887], [-0.015, 3.146, 15.838], [-5.629, 3.168, 15.899], [-5.61, 8.953, 15.887], [-3.39, 2.627, 15.857], [-3.352, 8.4, 15.89], [2.236, 2.613, 15.887], [-4.962, 5.489, 15.87], [-10.595, 5.542, 15.893], [0.592, 5.498, 15.872], [-1.093, 1.732, 14.314], [-1.094, 7.471, 14.365], [-6.631, 7.492, 14.324], [-1.692, 4.601, 14.342], [-7.25, 4.6, 14.351], [3.868, 4.605, 14.344], [-5.567, 5.751, 13.876], [-11.138, 5.754, 13.881], [-0.004, 5.746, 13.868], [-2.784, 2.873, 13.869], [-2.774, 8.626, 13.875], [2.803, 2.864, 13.88], [-4.472, 4.022, 13.412], [-4.47, 9.771, 13.45], [1.088, 4.003, 13.451], [1.682, 6.894, 13.421], [-3.862, 6.891, 13.442], [-9.429, 6.885, 13.448], [-2.859, 5.455, 11.866], [-8.423, 5.455, 11.866], [2.706, 5.455, 11.866], [0.076, 8.333, 11.866], [-5.488, 8.333, 11.866], [0.076, 2.578, 11.866], [-2.178, 3.12, 11.866], [-2.177, 8.875, 11.866], [-7.742, 8.875, 11.866], [4.96, 5.998, 11.866], [-0.605, 5.998, 11.866], [-6.17, 5.998, 11.866], [1.654, 6.937, 10.366], [-3.911, 6.937, 10.366], [-9.476, 6.937, 10.366], [-4.437, 4.059, 10.365], [-4.437, 9.814, 10.365], [1.128, 4.059, 10.365], [-2.78, 2.863, 9.888], [-2.78, 8.618, 9.888], [-8.345, 8.618, 9.888], [-5.567, 5.741, 9.888], [-5.567, 11.496, 9.888], [-0.002, 5.741, 9.888], [-1.666, 4.584, 9.385], [-7.23, 4.584, 9.385], [3.899, 4.584, 9.385], [-1.117, 1.706, 9.384], [-1.117, 7.461, 9.384], [-6.682, 7.461, 9.384], [2.939, 6.009, 7.749], [-2.625, 6.009, 7.749], [-8.19, 6.009, 7.749], [-0.157, 3.131, 7.749], [-5.721, 3.131, 7.749], [-5.721, 8.887, 7.749], [-3.417, 2.656, 7.872], [-3.417, 8.412, 7.872], [2.148, 2.656, 7.872], [-4.93, 5.534, 7.872], [-10.495, 5.534, 7.872], [0.634, 5.534, 7.872], [-1.201, 1.574, 6.319], [-1.201, 7.33, 6.319], [-6.766, 7.33, 6.319], [-1.581, 4.452, 6.319], [-7.146, 4.452, 6.319], [3.983, 4.452, 6.319], [-5.436, 5.768, 5.963], [-11.0, 5.768, 5.963], [0.129, 5.768, 5.963], [-2.911, 2.89, 5.963], [-2.911, 8.645, 5.963], [2.654, 2.89, 5.963], [-4.491, 3.999, 5.5], [-4.492, 9.754, 5.5], [1.073, 3.999, 5.5], [1.71, 6.876, 5.5], [-3.855, 6.876, 5.5], [-9.42, 6.876, 5.5], [-6.466, 3.862, 22.388], [-8.127, 5.554, 22.403], [1.306, 1.507, 22.353], [-0.878, 0.812, 21.839], [-2.574, 2.743, 21.681], [-4.211, 4.451, 22.273], [-5.921, 6.102, 21.766], [-7.686, 7.992, 21.816], [-0.426, 3.193, 22.45], [-1.98, 4.966, 22.459], [-3.717, 6.742, 22.372], [-5.393, 8.392, 22.447], [4.086, 4.389, 22.375], [1.785, 3.908, 22.261], [0.122, 5.609, 21.722], [-1.426, 7.315, 22.343], [-3.059, 8.974, 21.79], [-10.302, 4.933, 22.241], [2.368, 6.15, 22.336], [-4.737, 2.118, 22.399], [-6.013, 2.627, 24.298], [-7.684, 4.363, 24.314], [-9.341, 6.078, 24.305], [-0.458, -0.218, 24.159], [-2.073, 1.548, 23.971], [-3.769, 3.205, 24.217], [-5.477, 4.967, 24.189], [-7.092, 6.726, 24.051], [0.125, 2.041, 24.339], [-1.57, 3.776, 24.366], [-3.243, 5.511, 24.304], [-4.898, 7.219, 24.345], [-6.574, 8.98, 24.336], [2.347, 2.631, 24.164], [0.647, 4.385, 24.199], [-0.988, 6.081, 24.256], [-2.694, 7.839, 24.211], [-9.895, 3.782, 24.203], [2.88, 4.946, 24.279], [-4.321, 0.902, 24.318], [-7.306, 3.044, 26.249], [-8.976, 4.77, 26.249], [0.484, 0.741, 26.249], [-1.742, 0.166, 26.249], [-3.411, 1.892, 26.249], [-5.08, 3.619, 26.249], [-6.75, 5.346, 26.249], [-8.419, 7.072, 26.249], [-1.185, 2.468, 26.249], [-2.855, 4.194, 26.249], [-4.524, 5.921, 26.249], [-6.194, 7.648, 26.249], [3.267, 3.619, 26.249], [1.041, 3.044, 26.249], [-0.629, 4.77, 26.249], [-2.298, 6.497, 26.249], [-3.968, 8.223, 26.249], [-11.202, 4.194, 26.249], [1.597, 5.346, 26.249], [-5.637, 1.317, 26.249], [-6.008, 2.66, 28.252], [-7.677, 4.386, 28.252], [-9.347, 6.113, 28.252], [-0.443, -0.218, 28.252], [-2.113, 1.509, 28.252], [-3.782, 3.235, 28.252], [-5.452, 4.962, 28.252], [-7.121, 6.688, 28.252], [0.113, 2.084, 28.252], [-1.556, 3.811, 28.252], [-3.226, 5.537, 28.252], [-4.895, 7.264, 28.252], [-6.564, 8.991, 28.252], [2.339, 2.66, 28.252], [0.67, 4.386, 28.252], [-1.0, 6.113, 28.252], [-2.669, 7.84, 28.252], [-9.903, 3.811, 28.252], [2.896, 4.962, 28.252], [-4.338, 0.933, 28.252]]}, "structure_relaxed_by_DFT": {"cell_angstrom": [[5.565, 5.755, 0.0], [-11.13, 5.755, 0.0], [0.0, 0.0, 33.752]], "elements": ["Ca", "Ca", "Ca", "Ca", "Ca", "Ca", "O", "O", "O", "O", "O", "O", "O", "O", "O", "O", "O", "O", "Zr", "Zr", "Zr", "Zr", "Zr", "Zr", "O", "O", "O", "O", "O", "O", "Ca", "Ca", "Ca", "Ca", "Ca", "Ca", "O", "O", "O", "O", "O", "O", "O", "O", "O", "O", "O", "O", "Zr", "Zr", "Zr", "Zr", "Zr", "Zr", "O", "O", "O", "O", "O", "O", "Ca", "Ca", "Ca", "Ca", "Ca", "Ca", "O", "O", "O", "O", "O", "O", "O", "O", "O", "O", "O", "O", "Zr", "Zr", "Zr", "Zr", "Zr", "Zr", "O", "O", "O", "O", "O", "O", "Ca", "Ca", "Ca", "Ca", "Ca", "Ca", "O", "O", "O", "O", "O", "O", "O", "O", "O", "O", "O", "O", "Zr", "Zr", "Zr", "Zr", "Zr", "Zr", "O", "O", "O", "O", "O", "O", "Co", "Co", "Co", "Co", "Co", "Co", "Co", "Co", "Co", "Co", "Co", "Co", "Co", "Co", "Co", "Co", "Co", "Co", "Co", "Co", "Co", "Co", "Co", "Co", "Co", "Co", "Co", "Co", "Co", "Co", "Co", "Co", "Co", "Co", "Co", "Co", "Co", "Co", "Co", "Co", "Co", "Co", "Co", "Co", "Co", "Co", "Co", "Co", "Co", "Co", "Co", "Co", "Co", "Co", "Co", "Co", "Co", "Co", "Co", "Co", "Co", "Co", "Co", "Co", "Co", "Co", "Co", "Co", "Co", "Co", "Co", "Co", "Co", "Co", "Co", "Co", "Co", "Co", "Co", "Co"], "positions_angstrom": [[-2.725, 5.436, 19.814], [-8.352, 5.462, 19.697], [2.748, 5.3, 19.727], [-0.124, 8.319, 19.836], [-5.514, 8.3, 19.708], [-0.014, 2.64, 19.744], [-2.276, 3.106, 19.849], [-2.437, 8.864, 19.908], [-7.764, 8.637, 19.857], [-0.699, 0.398, 19.847], [-0.445, 5.903, 19.892], [-6.115, 5.999, 19.841], [1.739, 6.842, 18.277], [-3.866, 6.867, 18.325], [-9.477, 6.889, 18.305], [-4.545, 3.961, 18.328], [-4.525, 9.795, 18.279], [1.121, 4.013, 18.312], [-2.822, 2.856, 17.876], [-2.828, 8.623, 17.874], [2.789, 2.813, 17.862], [-5.552, 5.721, 17.872], [-5.624, 11.538, 17.908], [0.019, 5.742, 17.875], [-1.727, 4.64, 17.482], [-7.309, 4.631, 17.479], [3.826, 4.612, 17.488], [-1.098, 1.775, 17.374], [-1.076, 7.522, 17.533], [-6.628, 7.48, 17.393], [2.842, 6.053, 15.88], [-2.718, 6.032, 15.864], [-8.316, 6.023, 15.854], [-0.066, 3.162, 15.835], [-5.652, 3.158, 15.883], [-5.639, 8.95, 15.858], [-3.409, 2.636, 15.858], [-3.386, 8.379, 15.876], [2.187, 2.603, 15.863], [-4.964, 5.474, 15.868], [-10.586, 5.533, 15.877], [0.583, 5.505, 15.869], [-1.107, 1.725, 14.315], [-1.108, 7.465, 14.358], [-6.653, 7.478, 14.325], [-1.693, 4.594, 14.338], [-7.254, 4.589, 14.346], [3.864, 4.597, 14.342], [-5.57, 5.745, 13.871], [-11.143, 5.753, 13.873], [-0.006, 5.745, 13.865], [-2.794, 2.872, 13.867], [-2.785, 8.619, 13.865], [2.787, 2.864, 13.867], [-4.478, 4.018, 13.404], [-4.479, 9.764, 13.442], [1.083, 4.005, 13.434], [1.68, 6.891, 13.418], [-3.872, 6.885, 13.429], [-9.437, 6.88, 13.43], [-2.859, 5.455, 11.866], [-8.423, 5.455, 11.866], [2.706, 5.455, 11.866], [0.076, 8.333, 11.866], [-5.488, 8.333, 11.866], [0.076, 2.578, 11.866], [-2.178, 3.12, 11.866], [-2.177, 8.875, 11.866], [-7.742, 8.875, 11.866], [4.96, 5.998, 11.866], [-0.605, 5.998, 11.866], [-6.17, 5.998, 11.866], [1.654, 6.937, 10.366], [-3.911, 6.937, 10.366], [-9.476, 6.937, 10.366], [-4.437, 4.059, 10.365], [-4.437, 9.814, 10.365], [1.128, 4.059, 10.365], [-2.78, 2.863, 9.888], [-2.78, 8.618, 9.888], [-8.345, 8.618, 9.888], [-5.567, 5.741, 9.888], [-5.567, 11.496, 9.888], [-0.002, 5.741, 9.888], [-1.666, 4.584, 9.385], [-7.23, 4.584, 9.385], [3.899, 4.584, 9.385], [-1.117, 1.706, 9.384], [-1.117, 7.461, 9.384], [-6.682, 7.461, 9.384], [2.939, 6.009, 7.749], [-2.625, 6.009, 7.749], [-8.19, 6.009, 7.749], [-0.157, 3.131, 7.749], [-5.721, 3.131, 7.749], [-5.721, 8.887, 7.749], [-3.417, 2.656, 7.872], [-3.417, 8.412, 7.872], [2.148, 2.656, 7.872], [-4.93, 5.534, 7.872], [-10.495, 5.534, 7.872], [0.634, 5.534, 7.872], [-1.201, 1.574, 6.319], [-1.201, 7.33, 6.319], [-6.766, 7.33, 6.319], [-1.581, 4.452, 6.319], [-7.146, 4.452, 6.319], [3.983, 4.452, 6.319], [-5.436, 5.768, 5.963], [-11.0, 5.768, 5.963], [0.129, 5.768, 5.963], [-2.911, 2.89, 5.963], [-2.911, 8.645, 5.963], [2.654, 2.89, 5.963], [-4.491, 3.999, 5.5], [-4.492, 9.754, 5.5], [1.073, 3.999, 5.5], [1.71, 6.876, 5.5], [-3.855, 6.876, 5.5], [-9.42, 6.876, 5.5], [-6.558, 3.812, 22.678], [-8.157, 5.515, 22.567], [1.277, 1.453, 22.599], [-0.854, 0.663, 21.795], [-2.627, 2.689, 21.673], [-4.26, 4.367, 22.496], [-5.928, 5.985, 21.736], [-7.79, 8.005, 21.702], [-0.469, 3.127, 22.625], [-1.985, 4.903, 22.709], [-3.754, 6.704, 22.64], [-5.403, 8.336, 22.607], [4.034, 4.317, 22.64], [1.711, 3.842, 22.471], [0.076, 5.535, 21.728], [-1.445, 7.23, 22.564], [-3.054, 8.89, 21.75], [-10.335, 4.823, 22.432], [2.349, 6.085, 22.52], [-4.721, 2.046, 22.66], [-5.782, 2.815, 24.641], [-7.429, 4.625, 24.7], [-9.074, 6.282, 24.67], [-0.237, 0.004, 24.422], [-1.878, 1.699, 23.889], [-3.518, 3.37, 24.528], [-5.268, 5.199, 24.444], [-6.876, 6.925, 23.879], [0.338, 2.245, 24.682], [-1.331, 3.932, 24.716], [-3.006, 5.703, 24.648], [-4.713, 7.42, 24.716], [-6.319, 9.168, 24.675], [2.605, 2.794, 24.458], [0.875, 4.578, 24.504], [-0.721, 6.244, 24.524], [-2.49, 8.049, 24.469], [-9.643, 3.96, 24.468], [3.127, 5.152, 24.637], [-4.031, 1.103, 24.708], [-7.046, 3.305, 26.673], [-8.716, 5.032, 26.673], [0.744, 1.003, 26.673], [-1.482, 0.427, 26.673], [-3.151, 2.154, 26.673], [-4.821, 3.881, 26.673], [-6.49, 5.607, 26.673], [-8.159, 7.334, 26.673], [-0.925, 2.73, 26.673], [-2.595, 4.456, 26.673], [-4.264, 6.183, 26.673], [-5.934, 7.909, 26.673], [3.526, 3.881, 26.673], [1.301, 3.305, 26.673], [-0.369, 5.032, 26.673], [-2.038, 6.758, 26.673], [-3.708, 8.485, 26.673], [-10.942, 4.456, 26.673], [1.857, 5.607, 26.673], [-5.377, 1.578, 26.673], [-5.748, 2.921, 28.676], [-7.418, 4.648, 28.676], [-9.087, 6.374, 28.676], [-0.183, 0.044, 28.676], [-1.853, 1.77, 28.676], [-3.522, 3.497, 28.676], [-5.192, 5.224, 28.676], [-6.861, 6.95, 28.676], [0.373, 2.346, 28.676], [-1.296, 4.072, 28.676], [-2.966, 5.799, 28.676], [-4.635, 7.526, 28.676], [-6.304, 9.252, 28.676], [2.599, 2.921, 28.676], [0.93, 4.648, 28.676], [-0.74, 6.374, 28.676], [-2.409, 8.101, 28.676], [-9.643, 4.072, 28.676], [3.156, 5.224, 28.676], [-4.079, 1.195, 28.676]]}, "notes_on_the_results": {"warnings": ["Relaxed from where they part, the two sides would give 1.71 J/m². The work to part is less, since a side lies lower when it's relaxed as it was first made."]}, "run_times": ["search of a film's placings with PET-MAD (200 atoms): 201 s on 16 vCPUs (Intel Xeon).", "r²SCAN+rVV10 relaxation of a slab (200 atoms): 2,321 s on 60 vCPUs (AMD EPYC).", "r²SCAN+rVV10 relaxation of a slab, 4 runs (80 to 120 atoms): 101 to 4,666 s each on 16 vCPUs (AMD EPYC, Intel Xeon).", "r²SCAN+rVV10 levels of a slab (200 atoms): 411 s on 60 vCPUs (Intel Xeon)."]}